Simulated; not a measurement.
{"material": "amorphous Sm₀.₈Si₀.₂O₁.₃₇N₀.₁₅ on Ge", "family": "amorphous insulators on silicon, germanium and other cubic channels", "design": {"channel": "Ge", "host": "Sm", "guest": "Si", "share": 0.2, "nitrogen": 0.1}, "what": "one cell of amorphous Sm₀.₈Si₀.₂O₁.₃₇N₀.₁₅", "formula": "Sm32N6O55Si8", "method": "Quenched from the melt with the learned potential PET-MAD, which also gave the vibrations, and relaxed with its cell in r²SCAN (our DFT code). The gap with vibrations is from one snapshot, so its difference from the gap at rest is noisy. A gap is at Γ. It passes over one filled level for every 20 anions, and up to as many empty ones that are spread over fewer than ten atoms. The optical permittivity is from r²SCAN in VASP.", "check_against_measurements": {"summary": "This method failed its check, against internal photoemission from one group on 12 channels and photoemission from seven groups on silicon. Between channels, a change in the insulator's conduction edge over the channel's valence edge was 0.68 eV off (root mean square), where 0.5 was allowed and predicting no change gives 0.70. A change of insulator was 0.69 eV off for electrons, against 0.64, and 0.87 for holes, against 0.92. Without silica, both were about twice as far off as predicting no change. Against internal photoemission, the conduction edges of insulators other than silica lay 0.5 eV too low on silicon, on average, and 0.5 eV too high on germanium. Barriers for holes were 0.7 eV too high on average, and Al₂O₃'s and HfO₂'s on silicon 0.9 to 2.3 eV too high. Nine of the alloy channels weren't compared, SiGe among them. The channel's gap, which the barrier for electrons subtracts, is unchecked, as are the density, the permittivity and the bonds.", "properties": {}}, "known_limit": "Where our DFT code holds a lanthanide's 4f shell in the core, it uses pslibrary's PAW files with an added f projector. That projector was set by agreement with VASP, so a repeat in VASP isn't wholly independent.", "caveats": ["The learned potential treated Sm as Y. DFT has Sm with its 4f shell in the core, so the edges leave out any 4f levels.", "By our own rule, a cell is partly crystallised if its cations' strongest Bragg peak is over half a perfect crystal's. Glassy ones have 0.15 to 0.4 of it, and some lie between.", "The hybrid's gaps of these glasses can miss those of real films by about 2 eV either way. Silica's is 9.9 eV against a measured 8.9 (Afanas'ev and Stesmans, 2000)."], "quench_ps": 13.8, "partly_crystallised": false, "density_g_cm3": 6.505, "optical_permittivity_zz": 3.931, "gap_ev": {"r2scan": 3.091, "hse06": 3.896, "dielectric_dependent_pbe0": 4.658, "dielectric_dependent_pbe0_with_vibrations": 4.522}, "cations": {"Si": {"anions_around": 4.0, "median_bond_angstrom": 1.641}, "Sm": {"anions_around": 6.438, "median_bond_angstrom": 2.369}}, "largest_force_left_ev_angstrom": 0.035, "structure_from_learned_potential": {"lattice_angstrom": [[11.347, 0.0, 0.0], [0.0, 11.347, 0.0], [0.0, 0.0, 11.347]], "sites_fractional": [["Si", 0.6221, 0.2683, 0.0232], ["Sm", 0.1019, 0.3882, 0.2037], ["Sm", 0.0084, 0.7228, 0.3221], ["O", 0.6152, 0.148, 0.9458], ["Sm", 0.5859, 0.8997, 0.5795], ["O", 0.7963, 0.6313, 0.5726], ["O", 0.99, 0.3011, 0.538], ["Sm", 0.3107, 0.4062, 0.7477], ["O", 0.2465, 0.3247, 0.3262], ["Sm", 0.463, 0.0991, 0.8344], ["O", 0.6106, 0.3711, 0.9223], ["Sm", 0.1552, 0.1931, 0.5714], ["O", 0.598, 0.4993, 0.6444], ["O", 0.146, 0.8832, 0.5821], ["N", 0.2996, 0.0628, 0.525], ["Sm", 0.1663, 0.2026, 0.9632], ["O", 0.5176, 0.7101, 0.8747], ["Sm", 0.6584, 0.3273, 0.7168], ["Si", 0.3141, 0.4029, 0.4254], ["Si", 0.9255, 0.4463, 0.96], ["Sm", 0.3419, 0.7411, 0.79], ["Sm", 0.8783, 0.1453, 0.0495], ["O", 0.0477, 0.2011, 0.1385], ["O", 0.9656, 0.7508, 0.9163], ["O", 0.0049, 0.0651, 0.5941], ["O", 0.7407, 0.2619, 0.1067], ["O", 0.1421, 0.7094, 0.7573], ["Sm", 0.5408, 0.4788, 0.2426], ["Si", 0.583, 0.8356, 0.9052], ["O", 0.6632, 0.8202, 0.0237], ["Sm", 0.0882, 0.8949, 0.85], ["Sm", 0.8686, 0.8345, 0.0666], ["Si", 0.3033, 0.4814, 0.0494], ["O", 0.4762, 0.149, 0.3406], ["Sm", 0.3584, 0.2123, 0.1843], ["N", 0.8182, 0.7479, 0.2438], ["Si", 0.0084, 0.9235, 0.5701], ["Sm", 0.8247, 0.5409, 0.1914], ["O", 0.8241, 0.4213, 0.6682], ["Sm", 0.9607, 0.3216, 0.7393], ["O", 0.7985, 0.4956, 0.9926], ["N", 0.2479, 0.3434, 0.071], ["Sm", 0.0821, 0.0029, 0.1922], ["O", 0.1356, 0.0121, 0.0053], ["O", 0.0232, 0.6035, 0.5538], ["O", 0.2743, 0.039, 0.2192], ["O", 0.7687, 0.9839, 0.5605], ["Sm", 0.4612, 0.1999, 0.5381], ["Sm", 0.6145, 0.563, 0.9586], ["O", 0.6509, 0.5941, 0.1425], ["O", 0.9467, 0.8645, 0.6879], ["N", 0.4311, 0.5341, 0.0956], ["O", 0.4546, 0.2825, 0.7317], ["O", 0.4677, 0.9209, 0.9212], ["Sm", 0.115, 0.6398, 0.9663], ["O", 0.2831, 0.5419, 0.4232], ["O", 0.0545, 0.8126, 0.1555], ["Sm", 0.6003, 0.769, 0.2224], ["Sm", 0.935, 0.6597, 0.7269], ["O", 0.2735, 0.5206, 0.909], ["O", 0.2876, 0.3396, 0.5532], ["O", 0.5272, 0.0651, 0.6578], ["O", 0.6541, 0.2524, 0.5235], ["N", 0.5935, 0.9014, 0.3749], ["O", 0.5933, 0.7145, 0.6218], ["O", 0.2683, 0.9658, 0.7568], ["O", 0.8115, 0.1905, 0.7323], ["Sm", 0.4716, 0.6021, 0.5265], ["O", 0.7296, 0.4272, 0.321], ["Sm", 0.7895, 0.9364, 0.356], ["Si", 0.284, 0.9409, 0.6118], ["O", 0.3455, 0.1294, 0.992], ["Sm", 0.8881, 0.479, 0.4875], ["N", 0.3734, 0.8219, 0.5895], ["Sm", 0.3214, 0.9355, 0.0479], ["O", 0.655, 0.891, 0.7948], ["O", 0.4074, 0.8336, 0.1943], ["O", 0.9819, 0.5199, 0.3134], ["Sm", 0.8316, 0.1674, 0.5315], ["O", 0.9079, 0.9996, 0.9179], ["O", 0.8012, 0.1323, 0.3494], ["Sm", 0.3172, 0.6703, 0.2497], ["O", 0.9452, 0.304, 0.9378], ["O", 0.9924, 0.5026, 0.8443], ["O", 0.8851, 0.9965, 0.1714], ["O", 0.7385, 0.6268, 0.7951], ["Sm", 0.8056, 0.9972, 0.7583], ["O", 0.5314, 0.2898, 0.1378], ["O", 0.9973, 0.4916, 0.0744], ["Si", 0.6868, 0.614, 0.6633], ["O", 0.4577, 0.396, 0.413], ["O", 0.3368, 0.5772, 0.6648], ["Sm", 0.3996, 0.9628, 0.3563], ["O", 0.4942, 0.6411, 0.3364], ["O", 0.9668, 0.8843, 0.439], ["O", 0.1597, 0.2662, 0.7616], ["Sm", 0.6581, 0.2402, 0.3117], ["O", 0.2035, 0.5628, 0.1319], ["O", 0.2362, 0.7918, 0.952], ["Sm", 0.1953, 0.6819, 0.5543], ["O", 0.1947, 0.7547, 0.3684]]}, "structure_after_r2scan": {"lattice_angstrom": [[12.36, -0.214, 0.333], [-0.214, 11.465, 0.105], [0.333, 0.105, 10.823]], "sites_fractional": [["Si", 0.6225, 0.256, 0.008], ["Sm", 0.0762, 0.3768, 0.2302], ["Sm", 0.9929, 0.6822, 0.3715], ["O", 0.5955, 0.1584, 0.9056], ["Sm", 0.5867, 0.9339, 0.5676], ["O", 0.8232, 0.6387, 0.5257], ["O", 0.9808, 0.3, 0.5175], ["Sm", 0.2853, 0.4043, 0.7798], ["O", 0.2342, 0.3331, 0.3518], ["Sm", 0.4412, 0.0999, 0.8221], ["O", 0.6438, 0.3704, 0.9162], ["Sm", 0.1547, 0.211, 0.5489], ["O", 0.6369, 0.5244, 0.6077], ["O", 0.1545, 0.9025, 0.6004], ["N", 0.3034, 0.0901, 0.5544], ["Sm", 0.1495, 0.1776, 0.9726], ["O", 0.5356, 0.7093, 0.8669], ["Sm", 0.6679, 0.2774, 0.7197], ["Si", 0.3031, 0.4259, 0.4348], ["Si", 0.9347, 0.4437, 0.9579], ["Sm", 0.3476, 0.7241, 0.8428], ["Sm", 0.8847, 0.1312, 0.0946], ["O", 0.0422, 0.1987, 0.1555], ["O", 0.9724, 0.7444, 0.9052], ["O", 0.0165, 0.0671, 0.5836], ["O", 0.7217, 0.2147, 0.0888], ["O", 0.1711, 0.7271, 0.7901], ["Sm", 0.538, 0.4751, 0.2363], ["Si", 0.5805, 0.8426, 0.8955], ["O", 0.6693, 0.8398, 0.0016], ["Sm", 0.0894, 0.897, 0.8367], ["Sm", 0.8741, 0.8231, 0.0626], ["Si", 0.2733, 0.4715, 0.0718], ["O", 0.4653, 0.1719, 0.3435], ["Sm", 0.3518, 0.241, 0.1753], ["N", 0.788, 0.7386, 0.2457], ["Si", 0.0265, 0.9276, 0.5666], ["Sm", 0.8085, 0.547, 0.1813], ["O", 0.8258, 0.4236, 0.6925], ["Sm", 0.9552, 0.3052, 0.7359], ["O", 0.8285, 0.5251, 0.9594], ["N", 0.2171, 0.3384, 0.0525], ["Sm", 0.0966, 0.9256, 0.2298], ["O", 0.1407, 0.9744, 0.0213], ["O", 0.0467, 0.6358, 0.562], ["O", 0.2697, 0.0438, 0.2378], ["O", 0.775, 0.9728, 0.5587], ["Sm", 0.438, 0.2357, 0.5422], ["Sm", 0.6579, 0.5647, 0.9043], ["O", 0.6399, 0.592, 0.1056], ["O", 0.9568, 0.8617, 0.6816], ["N", 0.3824, 0.4777, 0.1523], ["O", 0.4271, 0.2945, 0.7509], ["O", 0.4658, 0.9088, 0.924], ["Sm", 0.1068, 0.6455, 1.0], ["O", 0.2784, 0.5621, 0.4286], ["O", 0.0263, 0.7508, 0.1585], ["Sm", 0.5972, 0.7833, 0.2097], ["Sm", 0.9341, 0.6383, 0.7288], ["O", 0.2795, 0.5423, 0.9354], ["O", 0.2727, 0.3667, 0.5727], ["O", 0.5498, 0.1203, 0.6405], ["O", 0.7091, 0.2642, 0.5047], ["N", 0.6078, 0.9473, 0.3498], ["O", 0.6261, 0.7401, 0.5593], ["O", 0.2802, 0.9632, 0.7793], ["O", 0.8161, 0.1678, 0.7216], ["Sm", 0.4814, 0.6114, 0.531], ["O", 0.7084, 0.4119, 0.298], ["Sm", 0.7966, 0.9129, 0.3544], ["Si", 0.2896, 0.9571, 0.6254], ["O", 0.3335, 0.1371, 0.9928], ["Sm", 0.8142, 0.4373, 0.4802], ["N", 0.3765, 0.8552, 0.5693], ["Sm", 0.3231, 0.9429, 0.0618], ["O", 0.635, 0.912, 0.7748], ["O", 0.416, 0.8495, 0.2075], ["O", 0.9404, 0.498, 0.3283], ["Sm", 0.8562, 0.149, 0.5007], ["O", 0.9183, 0.9996, 0.9271], ["O", 0.8133, 0.123, 0.3055], ["Sm", 0.3145, 0.6747, 0.2397], ["O", 0.9222, 0.3028, 0.9495], ["O", 0.0167, 0.4886, 0.8403], ["O", 0.9219, 0.9599, 0.1901], ["O", 0.7507, 0.6781, 0.7482], ["Sm", 0.8094, 0.9732, 0.7654], ["O", 0.5333, 0.2803, 0.1213], ["O", 0.9848, 0.4818, 0.0859], ["Si", 0.7105, 0.6486, 0.6106], ["O", 0.4369, 0.419, 0.4301], ["O", 0.3468, 0.5879, 0.683], ["Sm", 0.4019, 0.98, 0.3637], ["O", 0.4921, 0.6481, 0.3263], ["O", 0.9899, 0.891, 0.4311], ["O", 0.1409, 0.2528, 0.7612], ["Sm", 0.6516, 0.2029, 0.2967], ["O", 0.1814, 0.5433, 0.1613], ["O", 0.2641, 0.7562, 0.0369], ["Sm", 0.2144, 0.7007, 0.5688], ["O", 0.1771, 0.7681, 0.3514]]}, "run_times": ["r²SCAN and HSE06 on the channel's crystal in our DFT code (8 atoms): 44 s on 16 vCPUs (Intel Xeon).", "melt, quench and vibrations of the glass with PET-MAD, 6 runs (101 atoms): 2,390 to 2,556 s each on 4 vCPUs (AMD EPYC).", "r²SCAN relaxation of the glass in our DFT code, 6 runs (101 atoms): 159 to 736 s each on 16 vCPUs (AMD EPYC, Intel Xeon).", "levels of the glass in our DFT code, once with HSE06 and twice with dielectric-dependent PBE0, 6 runs (101 atoms): 459 to 633 s each on 16 vCPUs (AMD EPYC, Intel Xeon).", "melt and quench of the insulator on the channel with PET-MAD, 10 runs (227 atoms): 548 to 1,308 s each on 16 vCPUs (AMD EPYC, Intel Xeon).", "r²SCAN relaxation of the stack in our DFT code, 10 runs (227 atoms): 321 to 969 s each on 16 vCPUs (AMD EPYC, Intel Xeon)."]}